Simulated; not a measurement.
{"formula": "K2PuS3", "space_group": "C2/m", "property": "magnetic ground state among collinear orders", "method": {"name": "r²SCAN+rVV10", "program": "dft", "known_error": "On compounds of Ce, Yb and the actinides in our tests, it told rightly whether a magnet has a net moment or is an antiferromagnet in 29 of 41, and gave moments to 30 of 43 that have no magnetic order."}, "notes": ["The moments are spins alone, and a site's is that within a sphere whose radius is about 0.4 of its atom's shortest bond.", "A label such as S1 counts that element's sites, in the structure's order.", "The values with spin–orbit coupling rest on a further run, with no atom moved and the spins started along c. All the others leave it out. A small change in an actinide's spin doesn't show that the coupling matters little.", "A partly filled 5f shell has several states in r²SCAN, and a calculation can end in one that is up to 0.1 eV per atom above the lowest, with another gap and another ranking of the magnetic orders.", "The moments on plutonium are the spins alone, without the orbital moment, which opposes the spin and is usually as large or larger. The real moments on plutonium, and their order, may be quite different, or they may vanish. With five 5f electrons plutonium's real moment is about 1 μB at most, and with six it is zero, so a larger spin here doesn't mean a larger real moment.", "r²SCAN puts the filled 5f levels of plutonium too high and the empty ones too low, so the real gap may be much wider than r²SCAN's.", "With spin–orbit coupling a gap in r²SCAN+rVV10 is usually too narrow, so it needn't be nearer the real one than the gap without."], "caution": "Some of these results are doubtful; see the notes after them.", "values": {"magnetic_order": "ferromagnetic", "kind_of_order_is_decided_in_this_method": false, "net_moment_μB_per_formula_unit": 4.0, "magnetisation_T": 0.29, "site_moments_μB": {"Pu": 4.05, "S1": -0.08, "S2": -0.1}, "with_spin_orbit": {"sizes_of_spin_moments_μB": {"Pu": 3.85}, "net_spin_moment_μB_per_formula_unit": 3.86}, "without_it_on_the_same_k_points": {"sizes_of_spin_moments_μB": {"Pu": 4.05}, "net_spin_moment_μB_per_formula_unit": 4.0}, "list_of_orders": [{"order": "parallel spins", "energy_meV_per_magnetic_atom": 0}, {"order": "spins opposed in none of the Pu–Pu pairs at 4.15 Å, none at 4.22 Å and all at 7.58 Å", "energy_meV_per_magnetic_atom": 0.0}, {"order": "spins opposed in none of the Pu–Pu pairs at 4.15 Å, all at 4.22 Å and none at 7.58 Å", "energy_meV_per_magnetic_atom": 9.0}, {"order": "spins opposed in none of the Pu–Pu pairs at 4.15 Å, all at 4.22 Å and all at 7.58 Å", "energy_meV_per_magnetic_atom": 9.3}, {"order": "spins opposed in all of the Pu–Pu pairs at 4.15 Å, none at 4.22 Å and none at 7.58 Å", "energy_meV_per_magnetic_atom": 38}]}, "structure": {"cell": {"a": 7.192, "b": 12.566, "c": 7.614, "beta": 108.89}, "sites": [["K", "2a", 0, 0, 0], ["K", "2d", 0, 0.5, 0.5], ["K", "4g", 0, 0.3465, 0], ["Pu", "4h", 0, 0.1677, 0.5], ["S", "4i", 0.196, 0, 0.7036], ["S", "8j", 0.2429, 0.1876, 0.2917]], "relaxed_in": "r²SCAN+rVV10", "starting_structure": "a calculated one from the Alexandria database"}, "ground_state": {"method": "r²SCAN+rVV10", "program": "dft", "energy_above_hull_meV_per_atom": 0}, "notes_on_the_results": {"notes": ["By their coarse meshes of k-points, the list's energies can be several meV off.", "The magnetic order is undecided, since the lowest states are too close to rank with confidence. One of them has opposed spins and no net moment, and the values are for another.", "This is the lowest state found from 11 collinear starts. The list's distances and energies, per Pu, are from rougher runs with fewer k-points, on the structure relaxed from parallel spins. With the full k-points, and relaxed only where that promised a gain, the best other state lies 0.1 meV per Pu higher. The list leaves out further states, from +14.1 up."]}}